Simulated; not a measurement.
{"formula": "C10H5BrCl2N2", "space_group": "P2_1", "property": "refractive index and optical absorption", "method": {"name": "r²SCAN+rVV10 by independent particles, moved to HSE06's gap, without excitons, local fields, phonons or spin–orbit coupling", "program": "dft", "known_error": "In our tests on three crystals of molecules or rare-gas atoms the refractive index was 6 to 9% too high, partly because their relaxed cells are denser than the measured ones."}, "notes": ["Local fields, which are strong in a molecule or a molecular ion, would lower the index most along its bonds, and can halve the birefringence.", "The onsets rest on HSE06's gap, which is too narrow in such crystals, and leave out excitons, which lower a real edge and so take back much of that error, or reverse it. In our two tests, that gap lay 0.3 and 0.4 eV above the measured edge of absorption.", "Coordinates of k are in the reciprocal axes of the conventional cell.", "The remaining notes are on the crystal's structure and ground state.", "In a crystal of molecules, the gap in r²SCAN+rVV10 was typically 35 to 45% narrower than by G₀W₀ in our tests."], "structure": {"cell": {"a": 7.316, "b": 7.191, "c": 10.167, "beta": 106.75}, "sites": [["C", "2a", 0.0183, 0.0082, 0.2314], ["C", "2a", 0.0406, 0.6788, 0.2027], ["C", "2a", 0.1226, 0.8436, 0.2636], ["C", "2a", 0.1434, 0.1894, 0.8861], ["C", "2a", 0.1643, 0.5, 0.8585], ["C", "2a", 0.3174, 0.8413, 0.3612], ["C", "2a", 0.3429, 0.3287, 0.5927], ["C", "2a", 0.3472, 0.8476, 0.5032], ["C", "2a", 0.4654, 0.3401, 0.4107], ["C", "2a", 0.4775, 0.83, 0.3134], ["H", "2a", 0.0786, 0.1387, 0.2771], ["H", "2a", 0.1151, 0.5473, 0.2247], ["H", "2a", 0.2516, 0.6241, 0.8838], ["H", "2a", 0.2154, 0.3226, 0.6265], ["H", "2a", 0.4625, 0.8241, 0.2044], ["N", "2a", 0.246, 0.3421, 0.9169], ["N", "2a", 0.3144, 0.3333, 0.4569], ["Br", "2a", 0.1379, 0.8614, 0.5752], ["Cl", "2a", 0.2524, 0.9855, 0.9617], ["Cl", "2a", 0.4217, 0.3365, 0.2341]], "relaxed_in": "r²SCAN+rVV10", "starting_structure": "a measured one from the Crystallography Open Database"}, "values": {"refractive_index_at_long_wavelengths": 1.84, "electronic_permittivity": 3.38, "refractive_index_at_589_nm": 1.89, "refractive_index_at_589_nm_by_polarisation": {"along b": 1.79, "at 20° from c": 1.88, "at 37° from a": 1.99}, "birefringence_at_long_wavelengths": 0.181, "birefringence_at_589_nm": 0.2, "abbe_number": 23, "onset_of_direct_absorption_at_1_per_μm_eV": 4.44, "onset_above_band_gap_eV": 0.01, "onset_of_direct_absorption_at_10_per_μm_eV": 4.78, "direct_absorption_at_589_nm_per_μm": 0, "efficiency_of_an_ideal_solar_cell_0.5_μm_thick_by_direct_absorption_percent": 0.0}, "ground_state": {"method": "r²SCAN+rVV10", "program": "dft", "energy_above_hull_meV_per_atom": 307, "magnetic_order": "none"}, "notes_on_the_results": {"notes": ["Every transition is moved up by 0.82 eV, which makes the least direct gap 4.44 eV, as in HSE06. That is also its band gap, to within 0.02 eV.", "The transition across r²SCAN+rVV10's least direct gap, at the zone-boundary point k = (0, 0, 0.5), is weak: its Kane energy 2|p|²/m is 0.70 eV, as a mean over polarisations. The first transition at that point whose mean Kane energy is 1 eV or more lies 0.76 eV higher.", "Some polarisation reaches 1 per μm at 4.44 eV, and at 4.77 eV all of them do, a spread of 0.32 eV. The first polarisation lies at 27° from c and the last at 41° from a, 88° apart.", "Up to 11 eV, the mean ε₂, smoothed by 0.1 eV, has peaks of 4.9 at 5.4 eV, 4.2 at 6.2 eV, 2.8 at 7.2 eV and 2.5 at 10.5 eV."]}, "run_times": {"this_property": ["HSE06 single point with band energies (40 atoms, 12 k-points, bands at 6 k-points): 27 s on 16 vCPUs (AMD EPYC).", "r²SCAN+rVV10 single point with independent-particle optics (40 atoms, 36 k-points, 18-point k-mesh for the optics, 189 bands, k·p interpolation between the k-points): 36 s on 16 vCPUs (AMD EPYC).", "r²SCAN+rVV10 single point with independent-particle optics (40 atoms, 36 k-points, 1 k-point for the optics, 67 empty bands): 27 s on 16 vCPUs (AMD EPYC).", "Together these used 24 vCPU-minutes."]}}